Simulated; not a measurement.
{"formula": "MnSO3", "space_group": "R-3", "property": "electric field gradients and quadrupole couplings", "method": {"name": "r²SCAN+U (U = 1.7 eV on Mn)", "program": "dft", "known_error": "In our tests on 74 crystals, none a known magnet or with a U, 83 quadrupole couplings lay typically 10% from the measured ones, but small ones can be far off, and in four salts with nearly degenerate d orbitals Fe's Mössbauer splittings were mostly 1.6 to 3 times too large."}, "notes": ["The gradients are for atoms at rest. Vzz is the tensor's principal value of largest size. A coupling is the size of eQVzz/h, for the isotope's tabulated quadrupole moment Q (Stone, IAEA, INDC(NDS)-0833, 2021). A site's number counts its element's sites in the structure's order.", "The gradients are those of the magnetic state, whose order, uneven filling of the orbitals or slight distortion can give a site a gradient or an asymmetry that the structure's symmetry forbids. Where it makes a site's atoms differ, the largest is given. An NQR line leaves out the hyperfine field of that order, which would split it.", "The remaining notes are on the crystal's structure and ground state.", "In our tests on oxides of divalent Mn or Ni, the gap in r²SCAN with a U was mostly too narrow, by up to 1.8 eV.", "r²SCAN+U can choose the wrong magnetic order, or give one to a crystal that really has none."], "values": {"sites": {"Mn": {"Vzz_1e21_V_per_m2": -2.94, "asymmetry": 0.77, "Vzz_axis": "at 21° to its shortest bond (to O)", "isotope": "55Mn", "quadrupole_coupling_size_MHz": 23.4, "highest_NQR_line_MHz": 6.44}, "S": {"Vzz_1e21_V_per_m2": -21.8, "asymmetry": 0.01, "isotope": "33S", "quadrupole_coupling_size_MHz": 36.5, "highest_NQR_line_MHz": 18.3}, "O1": {"Vzz_1e21_V_per_m2": 12.7, "asymmetry": 0.29, "isotope": "17O", "quadrupole_coupling_size_MHz": 7.87, "highest_NQR_line_MHz": 2.32}, "O2": {"Vzz_1e21_V_per_m2": 12.7, "asymmetry": 0.4, "isotope": "17O", "quadrupole_coupling_size_MHz": 7.88, "highest_NQR_line_MHz": 2.3}, "O3": {"Vzz_1e21_V_per_m2": 13.4, "asymmetry": 0.41, "isotope": "17O", "quadrupole_coupling_size_MHz": 8.29, "highest_NQR_line_MHz": 2.41}}}, "structure": {"cell": {"a": 12.96, "c": 8.009}, "sites": [["Mn", "18f", 0.0458, 0.2704, 0.0895], ["S", "18f", 0.0148, 0.1707, 0.6951], ["O", "18f", 0.0136, 0.7335, 0.3664], ["O", "18f", 0.0343, 0.8548, 0.1243], ["O", "18f", 0.0897, 0.8488, 0.7211]], "relaxed_in": "r²SCAN+U (U = 1.7 eV on Mn)", "starting_structure": "a measured one from the Crystallography Open Database"}, "ground_state": {"method": "r²SCAN+U", "program": "dft", "energy_above_hull_meV_per_atom": 89, "magnetic_order": "antiferromagnetic"}, "notes_on_the_results": {"notes": ["By Löwdin's projections, Mn's d orbitals hold 5.19 electrons, and dxy + dx²−y² − (dxz + dyz)/2 − dz² is −0.02, with z along the axis of Vzz. These counts move charge from anions to cations, so they compare only between sites with like neighbours, and to about 0.03 electron. A positive imbalance makes Vzz more positive, but uneven p orbitals, which aren't counted, often outweigh it."]}, "run_times": {"this_property": ["r²SCAN+U single point with electric field gradients (60 atoms, 54 k-points, spin-polarised): 38 s on 16 vCPUs (AMD EPYC).", "r²SCAN+U single point (60 atoms, 54 k-points, spin-polarised): 54 s on 16 vCPUs (AMD EPYC).", "Together these used 25 vCPU-minutes."]}}